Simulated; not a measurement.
{"formula": "ScPd2Ga", "space_group": "Fm-3m", "property": "surface energy and work function", "of": {"face": "(1 1 0)", "termination": "ScPd2Ga, with ScPd2Ga at 2.24 Å beneath it as cut"}, "method": {"name": "r²SCAN on a slab", "program": "dft", "known_error": "In our r²SCAN tests, work functions were 0.2 eV too low on average and up to 0.7 (37 faces of 16 crystals), and five elements' mean surface energies within 21% of measurement; compounds' are untested."}, "notes": ["The surface stress is rough: in our test on one face of a metal, it went from 0.8 to 1.9 N/m with the mesh and the thickness.", "The cut breaks 14.1 Pd–Ga (2.74 Å), 14.1 Pd–Pd (3.17 Å), 14.1 Sc–Ga (3.17 Å) and 14.1 Sc–Pd (2.74 Å) bonds per nm², for the two new faces together.", "The slab is bare and stoichiometric. A learned potential (PET-OMat) chose its cut and starting positions, from which r²SCAN relaxed it. A reconstruction may have been missed, and no other thickness was tried."], "caution": "The crystal's structure or ground state is in some doubt; see the notes after the results.", "values": {"surface_energy_J_per_m2": 1.28, "work_function_eV": 4.03, "tensile_surface_stress_averaged_over_directions_N_per_m": 2.3, "outer_atoms_move_out_from_slab_middle_A": {"Sc": 0.06, "Pd": -0.13, "Ga": -0.03}}, "structure": {"cell": {"a": 6.336}, "sites": [["Sc", "4a", 0, 0, 0], ["Pd", "8c", 0.25, 0.25, 0.25], ["Ga", "4b", 0.5, 0.5, 0.5]], "relaxed_in": "r²SCAN", "starting_structure": "a measured one from the Crystallography Open Database", "slab": {"atoms": 28, "thickness_A": 15.7, "surface_cell": {"a": 4.48, "b": 6.34, "gamma": 90.0}}}, "ground_state": {"method": "r²SCAN", "program": "dft", "energy_above_hull_meV_per_atom": 0, "magnetic_order": "none"}, "notes_on_the_results": {"notes": ["The remaining notes are on the crystal's structure and ground state.", "Learned potentials relaxed some other structures of this formula and put them higher, and DFT didn't calculate them, so one may still be lower."]}, "run_times": {"this_property": ["The learned potential PET-OMat, first guess at the structure, which DFT may not use (4 atoms): 10 s on 4 vCPUs (AMD EPYC).", "The learned potential PET-OMat, screening and relaxations of candidate slabs, 3 runs (at most 112 atoms): from 31 s (1 face) to 88 s (8 faces) on 16 vCPUs (Intel Xeon), summing to 2.5 min.", "r²SCAN relaxation in a fixed cell, 6 runs (cell with vacuum): from 18 s (16 atoms, 81 k-points, 5 steps) to 64 s (40 atoms, 45 k-points, 5 steps) on 16 vCPUs (AMD EPYC), summing to 4.2 min.", "r²SCAN single point, 8 runs: from 17 s (16 atoms, 169 k-points, cell with vacuum) to 86 s (32 atoms, 91 k-points, cell with vacuum) on 16 vCPUs (AMD EPYC), summing to 5.0 min.", "r²SCAN single point, 3 runs (4 atoms): from 37 s (3,549 k-points) to 71 s (3,393 k-points) on 4 vCPUs (AMD EPYC), summing to 2.5 min.", "Together these used 3.3 vCPU-hours.", "These runs were for 6 cuts of its faces together."]}}